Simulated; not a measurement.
{"formula": "C5H9Br4FeN2", "space_group": "P2_1", "property": "altermagnetism and spin splitting", "method": {"name": "r²SCAN+rVV10", "program": "dft", "known_error": "Its classing of a given order agreed with a second analysis for all 137 antiferromagnets in our tests, so it is as sure as the calculated order and structure."}, "notes": ["The remaining notes are on the crystal's structure and ground state.", "Without a U, the gap in r²SCAN+rVV10 of a compound with moments on an open d shell can be several times too narrow.", "r²SCAN+rVV10 can choose the wrong magnetic order, or give one to a crystal that really has none."], "caution": "The crystal's structure or ground state is in some doubt; see the notes after the results.", "values": {"is_altermagnet": false, "largest_spin_moment_within_a_sphere_μB": 3.77, "best_other_order_less_best_altermagnet_meV_per_magnetic_atom": -0.5}, "structure": {"cell": {"a": 6.684, "b": 14.039, "c": 6.483, "beta": 90.06}, "sites": [["N", "2a", 0.0877, 0, 0.46], ["N", "2a", 0.1228, 0.4002, 0.4088], ["H", "2a", 0.0998, 0.0672, 0.1742], ["H", "2a", 0.0264, 0.8753, 0.8787], ["H", "2a", 0.1754, 0.1381, 0.3875], ["H", "2a", 0.2758, 0.2954, 0.248], ["H", "2a", 0.1743, 0.459, 0.7108], ["H", "2a", 0.2952, 0.0057, 0.713], ["H", "2a", 0.336, 0.0464, 0.2927], ["H", "2a", 0.43, 0.386, 0.3522], ["H", "2a", 0.3243, 0.2986, 0.5189], ["Fe", "2a", 0.2385, 0.7069, 0.2294], ["C", "2a", 0.0263, 0.9129, 0.7341], ["C", "2a", 0.0832, 0.4536, 0.5739], ["C", "2a", 0.1814, 0.0673, 0.3194], ["C", "2a", 0.159, 0.9757, 0.6518], ["C", "2a", 0.3, 0.3412, 0.381], ["Br", "2a", 0.1032, 0.2188, 0.8523], ["Br", "2a", 0.2772, 0.6945, 0.586], ["Br", "2a", 0.3988, 0.8462, 0.1173], ["Br", "2a", 0.3687, 0.5681, 0.0775]], "relaxed_in": "r²SCAN+rVV10", "starting_structure": "a measured one from the Crystallography Open Database"}, "ground_state": {"method": "r²SCAN+rVV10", "program": "dft", "energy_above_hull_meV_per_atom": 167, "magnetic_order": "antiferromagnetic"}, "notes_on_the_results": {"notes": ["In the calculated order, spins are parallel out to 6.48 Å, and opposed in all of the Fe–Fe pairs at 6.68 Å and in none at 8.26 Å. The real crystal's pattern can be another.", "It isn't an altermagnet, since a translation takes one spin's atoms to the other's, which makes the two spins' bands the same at every k-point. Of the orders that were searched, the best altermagnet lies 0.5 meV per Fe higher. That compares the best order of each sort on the structure and k-points of the search's rougher runs, and so leaves out what each gains by relaxing.", "The remaining notes are on the crystal's structure and ground state.", "The crystal's relaxation moved far from the starting structure.", "Its volume ends 7% smaller than in the measured structure from which it began. The calculation leaves out thermal and zero-point expansion."]}}